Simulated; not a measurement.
{"series": "The residual resistivity of metals with Ir on sites of the host, about 3 for each 100 of all the crystal's sites", "what_changes": "the host", "about": "These values are gathered from the members' own records, and the series may have further members that aren't given here. A pair of members is compared in the methods that have both. The methods disagree on it if two put it in opposite orders, each by more than any stated margin, and it's otherwise too close to tell if one is within that margin. Signs are counted likewise. A percentage is null where the mean size is within the margin. Agreement between methods doesn't show that they're right.", "quantities": [{"quantity": "the residual resistivity, in µΩ·cm", "methods_and_checks": ["The Kubo–Greenwood formula on plane-wave DFT in VASP, with our own extrapolation from an added scattering rate η to none, in three random supercells of about 200 sites, with their atoms at rest after relaxations by a learned potential and then PBEsol. The cells' scatter leaves a value unsure by several per cent or more, in all the methods alike, so close members' order is unsure. We didn't calculate whether a crystal would hold so much disorder. We compared about 680 of our results with about 3 defects for each 100 sites, in PBEsol, with the dilute limit by another method and program, which they needn't match exactly. In hosts with ample carriers, about 530 defects with no spin gave a median of 0.99 times that limit, with four fifths between 0.78 and 1.22 times, and all between 0.3 and 2.5. Another 70 weak scatterers, whose limit is under 5 µΩ·cm, gave 0.8 to 2.3 times, and 34 that were run with spin 0.2 to 1.9. In semimetals and other hosts with few carriers, 46 gave 0.1 to 3.3 times. That leaves out the cases that we call unresolved and ten whose guests lay in another place, and no larger amount was compared. The functionals share these errors, so their spread is no bound on them. This method narrowly passed its lab check on crystals. r²SCAN (or PBEsol, for three with moments) was off by a factor of 1.32 on average, where our limit for passing is 1.35, against the measured residual resistivities of 21 crystals with 2 to 26% of vacancies or solutes. It gave 0.6 to 1.3 times the measured value, but 3.5 times for one nitride whose perfect crystal is unstable. It put in the right order all ten pairs that differ only in amount, and whose measured values differ by over 20%. None had interstitials or exchanged atoms, and none was of NiAl, TiN, Ru, Mo, Rh or Ir."], "members": [{"member": "Cu (fcc), with 2.9 for each 100 of all its sites", "r²SCAN": 13.8, "PBEsol": 14.0, "LDA": 14.0}, {"member": "Al (fcc), with 2.9 for each 100 of all its sites", "r²SCAN": 12.0, "PBEsol": 11.5, "LDA": 11.2}, {"member": "Mo (bcc), with 3.0 for each 100 of all its sites", "r²SCAN": 12.4, "PBEsol": 12.2, "LDA": 12.3}, {"member": "Ta (bcc), with 3.0 for each 100 of all its sites", "r²SCAN": 6.3, "PBEsol": 6.5, "LDA": 6.7}, {"member": "W (bcc), with 3.0 for each 100 of all its sites", "r²SCAN": 17.4, "PBEsol": 16.3, "LDA": 15.1}], "agreement": {"margin": 2.0, "all methods": {"on_each_member's_sign": {"agree": 5, "disagree": 0}, "on_each_pair's_order": {"agree": 6, "disagree": 0, "too_close_to_tell": 4}}, "PBEsol against r²SCAN": {"on_each_member's_sign": {"agree": 5, "disagree": 0}, "on_each_pair's_order": {"agree": 7, "disagree": 0, "too_close_to_tell": 3}, "mean_difference": -0.28, "mean_absolute_difference_as_percent_of_the_mean_size": 3.6, "mean_absolute_difference_in_changes_between_members_as_percent_of_their_mean_size": 13.7}, "LDA against r²SCAN": {"on_each_member's_sign": {"agree": 5, "disagree": 0}, "on_each_pair's_order": {"agree": 6, "disagree": 0, "too_close_to_tell": 4}, "mean_difference": -0.52, "mean_absolute_difference_as_percent_of_the_mean_size": 6.1, "mean_absolute_difference_in_changes_between_members_as_percent_of_their_mean_size": 26.7}}}]}